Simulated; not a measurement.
{"formula": "USb2O6", "space_group": "C2/m", "property": "surface energy and band edges", "of": {"face": "(1 0 1)", "termination": "O (out of SbO2), with O at 1.38 Å, SbO (out of SbO2) at 1.53 Å and U at 1.81 Å beneath it as cut"}, "method": {"name": "r²SCAN+rVV10 on a slab, with HSE06 for the band edges that are marked so", "program": "dft", "known_error": "In our tests on ten faces, ionisation energies were on average 0.4 eV off in HSE06 and 0.8 in r²SCAN, and up to 1.1 and 1.7 too low (MgO), and seven faces' affinities 0.3 and 0.4 eV off on average, and up to 0.9 and 1.2; the surface energy is untested."}, "notes": ["Layers, chains or molecules can stay where the learned potential left them, with forces under the limit, so the outer atoms' moves are unsure.", "The cut isn't flat, but goes round some atoms.", "The cut breaks 3.2 Sb–O (2.07 Å) bonds per nm², for the two new faces together.", "The slab is bare and stoichiometric. A learned potential (PET-OMat) chose its cut and starting positions, from which r²SCAN+rVV10 relaxed it, with its middle held. A reconstruction may have been missed.", "The remaining notes are on the crystal's structure and ground state.", "Where empty 5f levels set the gap, that in r²SCAN+rVV10 can be far narrower than a hybrid functional's, and we haven't tested it against measurement.", "With spin–orbit coupling a gap in r²SCAN+rVV10 is usually too narrow, so it needn't be nearer the real one than the gap without."], "caution": "Some of these results are doubtful; see the notes after them.", "values": {"surface_energy_J_per_m2": 0.65, "ionisation_energy_eV": 6.26, "electron_affinity_eV": 4.84, "ionisation_energy_hse06_eV": 6.5, "electron_affinity_hse06_eV": 3.9, "gap_at_face_eV": 1.42, "tensile_surface_stress_averaged_over_directions_N_per_m": 0.2, "outer_atoms_move_out_from_slab_middle_A": {"O": -0.12}}, "structure": {"cell": {"a": 13.542, "b": 3.975, "c": 5.054, "beta": 103.96}, "sites": [["U", "2a", 0, 0, 0], ["Sb", "4i", 0.3085, 0, 0.2646], ["O", "4i", 0.0837, 0, 0.3402], ["O", "4i", 0.1962, 0, 0.9039], ["O", "4i", 0.4321, 0, 0.1277]], "relaxed_in": "r²SCAN+rVV10", "starting_structure": "a measured one from the Crystallography Open Database", "slab": {"atoms": 72, "thickness_A": 17.1, "surface_cell": {"a": 3.98, "b": 15.55, "gamma": 90.0}}}, "ground_state": {"method": "r²SCAN+rVV10", "program": "dft", "energy_above_hull_meV_per_atom": 7, "magnetic_order": "none"}, "notes_on_the_results": {"notes": ["Those differ slightly, which adds to the error of any difference between the runs, and can by itself fail a check.", "The band edges in HSE06 rest on its gap for the crystal, of 2.60 eV. Spin–orbit coupling, which is left out, may narrow this gap, as it does those of UO₃'s forms by 0.4 to 1.0 eV (Wei et al., 2025). Without it, HSE06's gaps for four of those are 0.3 to 1.3 eV wider than the measured ones.", "The values leave out spin–orbit coupling, which takes the crystal's gap from 1.42 to 1.24 eV, and can move both band edges."]}, "run_times": {"this_property": ["The learned potential PET-OMat, first guess at the structure, which DFT may not use (9 atoms): 11 s on 4 vCPUs (Intel Xeon).", "The learned potential PET-OMat, screening and relaxations of candidate slabs, 3 runs (at most 128 atoms): from 70 s (1 face) to 4.2 min (15 faces) on 16 vCPUs (AMD EPYC), summing to 7.2 min.", "r²SCAN+rVV10 relaxation in a fixed cell (27 atoms, 15 k-points, cell with vacuum, 6 steps): 2.1 min on 16 vCPUs (AMD EPYC).", "r²SCAN+rVV10 single point (27 atoms, 18 k-points, cell with vacuum): 29 s on 16 vCPUs (AMD EPYC).", "r²SCAN+rVV10 single point (9 atoms, 90 k-points): 23 s on 4 vCPUs (Intel Xeon Platinum 8488C).", "r²SCAN+rVV10 relaxation in a fixed cell, 5 runs (cell with vacuum): from 23 s (36 atoms, 9 k-points, 7 steps) to 84 s (72 atoms, 10 k-points, 7 steps) on 16 vCPUs (Intel Xeon), summing to 4.2 min.", "r²SCAN+rVV10 single point, 6 runs (cell with vacuum): from 19 s (54 atoms, 12 k-points) to 60 s (72 atoms, 12 k-points) on 16 vCPUs, summing to 2.9 min.", "r²SCAN+rVV10 single point, 4 runs: from 6 s (9 atoms, 96 k-points) to 59 s (36 atoms, 4 k-points, cell with vacuum) on 4 vCPUs, summing to 2.2 min.", "r²SCAN+rVV10 single point with band energies, 3 runs (cell with vacuum): from 41 s (54 atoms, 12 k-points, bands at 20 k-points) to 90 s (72 atoms, 12 k-points, bands at 21 k-points) on 16 vCPUs (Intel Xeon), summing to 3.3 min.", "r²SCAN+rVV10 single point with band energies, 2 runs (9 atoms, bands at 1 k-point): 8 s (64 k-points) and 10 s (120 k-points) on 4 vCPUs (Intel Xeon).", "HSE06 single point with band energies (9 atoms, 120 k-points, bands at 2 k-points): 87 s on 16 vCPUs (AMD EPYC).", "HSE06 single point, 3 runs (cell with vacuum): from 5.8 min (27 atoms, 8 k-points) to 17 min (45 atoms, 4 k-points) on 16 vCPUs (Intel Xeon), summing to 30 min.", "Together these used 14 vCPU-hours.", "These runs were for 3 cuts of its faces together."]}}